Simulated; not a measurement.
{"formula": "TlCoCl3", "space_group": "P6_3/mmc", "property": "band gap and magnetic moments under pressure", "method": {"name": "r²SCAN+U (U = 2.3 eV on Co), from cells of slightly less and more volume with the shape and atoms relaxed, at 0 K", "program": "dft", "known_error": "In our tests of r²SCAN on nine mostly stiff crystals without moments, the gap's dE/d ln V was on average 1.0 eV from the measured one and its dE/dP 7 meV per GPa, though a soft crystal's error per GPa can be many times that, and those tests say nothing of a magnet's slopes."}, "notes": ["The slopes leave out spin–orbit coupling, which can change them.", "The remaining notes are on the crystal's structure and ground state.", "A real form can lie above another if it is made at high pressure or temperature. DFT can also misrank two forms, as r²SCAN puts rutile above anatase, and hcp Co above bcc.", "In our tests on five chlorides and bromides, the gap in r²SCAN with a U was up to 1.5 eV too narrow.", "r²SCAN+U can choose the wrong magnetic order, or give one to a crystal that really has none."], "caution": "Some of these results are doubtful; see the notes after them.", "values": {"gap_slope_with_pressure_meV_per_GPa": -58.6, "gap_slope_with_log_volume_eV": 1.43, "least_direct_gap_slope_with_log_volume_eV": 1.43, "log_moment_slope_with_log_volume": 0.06, "hydrostatic_bulk_modulus_GPa": 24.3}, "structure": {"cell": {"a": 6.941, "c": 5.931}, "sites": [["Tl", "2c", "1/3", "2/3", 0.25], ["Co", "2a", 0, 0, 0], ["Cl", "6h", 0.8379, 0.6758, 0.25]], "relaxed_in": "r²SCAN+U (U = 2.3 eV on Co)", "starting_structure": "a calculated one from the Materials Project"}, "ground_state": {"method": "r²SCAN+U", "program": "dft", "energy_above_hull_meV_per_atom": 14, "band_gap_eV": 2.98, "band_gap_with_spin_orbit_eV": 2.96, "magnetic_order": "antiferromagnetic"}, "notes_on_the_results": {"notes": ["With 2% less and more volume (steps of 0.02 in ln V), and the shape and atoms relaxed, in the same magnetic order, the pressure changes by +0.51 and −0.46 GPa, which is a bulk modulus of 24.3 GPa. Each 1% of volume changes a by 0.36% and c by 0.28%.", "The r²SCAN+U gap changes by −29 meV when squeezed and by +28 meV when stretched, so dE/d ln V is 1.43 eV and dE/dP is −58.6 meV per GPa.", "The gap stays direct, so the least direct gap has nearly the same slope.", "The integral of the spin density's size, which is 0.58 μB per atom, changes by −0.11% when squeezed and by +0.11% when stretched, so d ln m/d ln V is 0.06.", "In this method a strain lowers the structure's energy, so it is mechanically unstable, and these results are for it with its symmetry kept.", "The remaining notes are on the crystal's structure and ground state.", "The crystal lies 14 meV per atom above another structure of this formula, one from the Materials Project in space group Pbca."]}, "run_times": {"this_property": ["r²SCAN+U relaxation in a fixed cell, 6 runs (20 atoms, 80 k-points, spin-polarised): from 22 s (1 step) to 73 s (5 steps) on 16 vCPUs (Intel Xeon), summing to 4.4 min.", "r²SCAN+U single point with band energies, 3 runs (20 atoms, 80 k-points, bands at 28 k-points, spin-polarised): 20 to 54 s each on 16 vCPUs (Intel Xeon), summing to 1.8 min.", "Together these used 99 vCPU-minutes."]}}